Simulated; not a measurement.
{"formula": "Sb2Se3", "space_group": "Pnma", "property": "a dopant's or impurity's charge states, levels and formation energy", "of": {"defect": "Co on Sb's site", "site": ["Sb", "4c", 0.3552, 0.25, 0.9615]}, "series": ["Guests on Sb's site in Sb2Se3 (Pnma)", "Co on Sb's site in different crystals"], "results": {"r²SCAN+rVV10": {"method": {"name": "r²SCAN+rVV10 supercell at one k-point, searched from several starting structures in PBEsol, corrected for its size, and set against HSE06's band edges, with the energies of the states that are stable or nearly so from a larger supercell of 120 atoms at four k-points", "program": "VASP 6.6.1 for the supercells and the alignment of the band edges, and our DFT code for the host's permittivities, gap in HSE06 and competing phases, with our own scripts for the search, the relaxations and the size correction", "known_error": "As it's run here, against 45 measured levels of 3d metals on a site (19 in Si or Ge), this method was 0.21 eV off on average, or 17% of the gap (101% at worst), and mostly too high, where guessing mid-gap is 24% off. Any that it didn't find in the gap (8) count as at its edge. That missed our pass mark, since it often mistook the change from one guest to another. As it's run here, 30 levels of 3d metals were 0.19 eV from measured ones on average, or 22% of their mean depth, and mostly too high. Any that it didn't find in the gap (1) count as at its edge. The tests of the method as it's run here weren't blind: the calculation, and our rules for which values count, were refined after results on those cases had been seen, though nothing was fitted to them. With earlier builds and no larger supercell, a blind test passed our mark on 28 levels of Ti to Cu, nearly all in tetrahedral semiconductors, whose depths were 0.18 eV from measured ones on average (21% of the mean depth), though both in gaps of over 3.5 eV were 0.8 eV too high. Formation energies were checked only for 8 interstitial 3d metals in Si, and were 0.43 eV (16%) from measured ones on average, and mostly too low.", "formation_energies": "They are VASP's, all lowered by 0.03 eV, which is our DFT code's difference from it on single points at a charge of −1, each with its own elements. That is because VASP's PAW files here are lighter."}, "values": {"host_band_gap_in_HSE06_eV": 1.41, "stable_charges": [1, 0, -1, -4], "further_charges_may_be_stable": true, "transition_levels": [{"charges": "+1/0", "above_valence_band_eV": 0.13, "below_conduction_band_eV": 1.28}, {"charges": "0/-1", "above_valence_band_eV": 0.6, "below_conduction_band_eV": 0.81}, {"charges": "-1/-4", "above_valence_band_eV": 1.3, "below_conduction_band_eV": 0.11}], "formation_energy_with_fermi_level_at_valence_band_top_eV": {"+1": 1.09, "0": 1.22, "-1": 1.82, "-2": 3.15, "-3": 4.55, "-4": 5.74}, "formation_energy_with_fermi_level_in_mid_gap_eV": 1.12, "growth_for_these_energies": {"favours_the_defect": "most", "chemical_potentials_from_elements_at_0_K_eV": {"Co": -0.45, "Sb": -0.21}, "in_equilibrium_with": ["solid CoSbSe (structure by analogy)", "solid CoSe₂ from the Materials Project"]}, "unpaired_electrons": {"+1": null, "0": null, "-1": 3, "-4": 2}, "capture_of_a_carrier": {"check_of_the_relaxation_energy": {"method": "r²SCAN+rVV10 in VASP, on its own structures, corrected for each cell's size", "in_the_first_supercell_at_one_k_point_eV": 0.27, "in_120_atoms_with_four_k_points_eV": 0.38}, "doubt": "In r²SCAN+rVV10 a larger supercell with four k-points makes the relaxation energy 41% higher. Neither cell's value is known to be right. This capture's own is the first cell's, so it and the distance, Huang–Rhys factor, barrier and emission that go with it can't be trusted. The zero-phonon line doesn't depend on it.", "charge_before": -4, "captures": "hole", "zero_phonon_line_eV": 1.18, "relaxation_energy_eV": 0.27, "mean_phonon_energy_meV": null, "huang_rhys_factor": null, "classical_barrier_to_nonradiative_capture_eV": null, "emission_peak_if_radiative_eV": null, "emission_width_at_300_K_eV": null}}, "bader_charges": {"method": "Bader's partition of r²SCAN+rVV10's density in our DFT code, on VASP's structures and spins, in units of e. They are usually much smaller than formal charges.", "by_the_cell's_charge": {"+1": {"guest": 0.74, "atom_that_it_replaces": 1.0, "nearest_neighbours": [{"element": "Se", "count": 5, "mean_charge": -0.56, "in_the_perfect_crystal": -0.67}]}, "0": {"guest": 0.64, "atom_that_it_replaces": 1.0, "nearest_neighbours": [{"element": "Se", "count": 5, "mean_charge": -0.58, "in_the_perfect_crystal": -0.67}]}, "−1": {"guest": 0.84, "atom_that_it_replaces": 1.0, "nearest_neighbours": [{"element": "Se", "count": 5, "mean_charge": -0.71, "in_the_perfect_crystal": -0.67}]}, "−4": {"guest": 0.58, "atom_that_it_replaces": 1.0, "nearest_neighbours": [{"element": "Se", "count": 5, "mean_charge": -0.73, "in_the_perfect_crystal": -0.67}]}}}, "second_code": {"method": "Our DFT code repeated the stable states in r²SCAN+rVV10 as single points on VASP's structures and spins, with its own PAW files and its own energies of the elements. It then searched each for a lower electronic state, with the spin free and the atoms held. The structures, the band edges, any change in a larger supercell and any hydrogen-like estimate are taken from the first calculation, so those aren't checked.", "levels_above_valence_band": {"(+1/0)": {"VASP_eV": 0.13, "dft_eV": 0.14, "difference_as_percent_of_the_gap": 1.0}, "(0/−1)": {"VASP_eV": 0.6, "dft_eV": 0.56, "difference_as_percent_of_the_gap": -2.8}, "(−1/−4)": {"VASP_eV": 1.3, "dft_eV": 1.33, "difference_as_percent_of_the_gap": 1.5}}, "formation_energy_from_the_elements_in_mid_gap": {"VASP_eV": 0.9, "dft_eV": 0.87, "difference_as_percent": -3.1}, "search_by_charge": {"+1": "It found no state more than 0.05 eV lower.", "0": "It found no state more than 0.05 eV lower.", "−1": "It found no state more than 0.05 eV lower.", "−4": "It found no state more than 0.05 eV lower."}}}, "HSE06": {"method": {"name": "HSE06 supercell at one k-point, with the atoms relaxed from where r²SCAN+rVV10 left them after a search in PBEsol, and also from where the other hybrid did, and corrected for its size, with r²SCAN+rVV10's changes of energy in a larger supercell of 120 atoms at four k-points", "program": "Our DFT code, after the semilocal runs in VASP 6.6.1, with our own scripts for the search, the relaxations and the size correction", "known_error": "As it's run here, against 45 measured levels of 3d metals on a site (19 in Si or Ge), this method was 0.18 eV off on average, or 16% of the gap (101% at worst), where guessing mid-gap is 24% off. Any that it didn't find in the gap (7) count as at its edge. That missed our pass mark, since it often mistook the change from one guest to another. As it's run here, 30 levels of 3d metals were 0.18 eV from measured ones on average, or 21% of their mean depth. Any that it didn't find in the gap (5) count as at its edge. The tests of the method as it's run here weren't blind: the calculation, and our rules for which values count, were refined after results on those cases had been seen, though nothing was fitted to them."}, "values": {"host_band_gap_eV": 1.44, "stable_charges": [0, -1], "further_charges_may_be_stable": true, "transition_levels": [{"charges": "0/-1", "above_valence_band_eV": 0.11, "below_conduction_band_eV": 1.34}]}}, "DD-RSH-CAM": {"method": {"name": "DD-RSH-CAM supercell at one k-point, with the atoms relaxed from where r²SCAN+rVV10 left them after a search in PBEsol, and corrected for its size, with r²SCAN+rVV10's changes of energy in a larger supercell of 120 atoms at four k-points", "program": "Our DFT code, after the semilocal runs in VASP 6.6.1, with our own scripts for the search, the relaxations and the size correction", "known_error": "As it's run here, against 42 measured levels of 3d metals on a site (19 in Si or Ge), this method was 0.23 eV off on average, or 19% of the gap (89% at worst), where guessing mid-gap is 24% off. Any that it didn't find in the gap (7) count as at its edge. That missed our pass mark, since it often mistook the change from one guest to another. It gave no value for 3 more. As it's run here, 27 levels of 3d metals were 0.44 eV from measured ones on average, or 51% of their mean depth. We count that as a miss. Any that it didn't find in the gap (7) count as at its edge. It gave no value for 3 more, which may be the harder ones. The tests of the method as it's run here weren't blind: the calculation, and our rules for which values count, were refined after results on those cases had been seen, though nothing was fitted to them."}, "values": {"stable_charges": null, "transition_levels": null}}}, "agreement": "The functionals r²SCAN+rVV10 and HSE06 agree that this defect can turn negative (an acceptor level), but not on whether it can also turn positive (a donor level): in r²SCAN+rVV10 it is stable at a charge of +1, 0, −1 and −4; in HSE06 at 0 and −1. A level counts here however deep it is, and needn't dope the crystal. Further charges may be stable in each. The defect has no settled list of charges in DD-RSH-CAM. The one level that can be compared is (0/−1): r²SCAN+rVV10 and HSE06 put it 43% and 8% of the way up their gaps, and differ by 35% of the gap. Levels that aren't settled in DD-RSH-CAM are left out of this comparison, and may differ more. These results aren't independent: the hybrids start from r²SCAN+rVV10's structures and spins, or from each other's, and try no other charge, and r²SCAN+rVV10 takes HSE06's band edges. At a charge of +1 their spins differ, with a net moment of 3 μB in r²SCAN+rVV10 and 1 μB in HSE06. At a charge of 0 their spins differ, with a net moment of 0 μB in r²SCAN+rVV10 and 2 μB in HSE06.", "formation_energy_from_the_elements_in_mid_gap": {"about": "The guest comes from its element at 0 K, and any atom that it replaces returns to its own, so no compound limits their chemical potentials. The Fermi level is in the middle of HSE06's gap, and each method has its own lowest charge there. The elements have r²SCAN's structures and magnetic orders in each method, but for weak moments and moves worth under 0.05 eV, and any change that r²SCAN found in a larger supercell is added in each. Unless it's noted otherwise, the r²SCAN and rev-vdW-DF2 values are VASP's, shifted by our DFT code's difference from it on single points in r²SCAN. The HSE06 value comes from the same code and supercells as its levels, with no dispersion forces. The rev-vdW-DF2 value comes from single points in VASP on r²SCAN's structures and spins, at each charge within 0.5 eV of the lowest in r²SCAN. HSE06's and rev-vdW-DF2's formation energies haven't been checked against measurements. The charge in mid-gap is −1 in r²SCAN+rVV10, −1 in HSE06, 0 in rev-vdW-DF2. HSE06's value rests on elemental Co, and a hybrid is poorly suited to a magnetic metal.", "r²SCAN+rVV10": {"program": "VASP, shifted towards our DFT code", "charge": -1, "energy_eV": 0.87}, "HSE06": {"program": "our DFT code", "charge": -1, "energy_eV": -0.31, "by_charge_with_fermi_level_at_valence_band_top_eV": {"0": 0.3, "−1": 0.41}}, "rev-vdW-DF2": {"program": "VASP, shifted towards our DFT code", "charge": 0, "energy_eV": 1.09}, "agreement": {"on_the_sign": "they disagree", "spread_eV": 1.4, "spread_as_percent_of_the_mean_size": 185}}, "explaining_quantities": {"about": "These are for the first supercell, and the charges that came out stable, except those whose energy is only an estimate. Each functional relaxes from the last one's structure, and stops once it's predicted to gain under 8 meV more (16 in r²SCAN, after its first step), so distances may be a few hundredths of an Å off its own minimum, or still the last one's. One k-point can split bonds that should be equal, by as much as 6% for a soft centre in a narrow gap, and so a splitting of that size doesn't show a real distortion. A guest's move off its site may be false too. Orbitals are Kohn–Sham ones at the supercell's one k-point, which misses the band edges, and count from that functional's own valence-band top with no correction for the cell's charge, so they aren't transition levels. The nearest atoms needn't all be bonded.", "host_band_edges_on_r²SCAN+rVV10's_structure_with_the_mean_potentials_aligned": {"r²SCAN+rVV10": {"valence_band_top_eV": 0.0, "conduction_band_bottom_eV": 1.09}, "HSE06": {"valence_band_top_eV": -0.21, "conduction_band_bottom_eV": 1.21}}, "host_static_permittivity_in_r²SCAN_principal_values": [12.8, 101.4, 108.6], "r²SCAN+rVV10": {"moments_and_shares": "within VASP's atomic spheres", "nearest_atoms_of_the_replaced_atom_Å": {"Se": [2.6, 2.8, 2.81, 2.99, 3.01]}, "by_charge": {"+1": {"is_settled": false, "nearest_atoms_Å": {"Se": [2.33, 2.44, 2.44, 2.48, 2.49]}, "guest_off_its_site_Å": 0.65, "largest_move_of_a_host_atom_Å": 0.49, "the_cell's_moment_μB": 3, "moment_on_the_guest_μB": 1.84, "highest_filled_orbital": {"eV": -0.05, "percent_on_the_guest": 3}, "lowest_empty_orbital": {"eV": 0.16, "percent_on_the_guest": 45}}, "0": {"is_settled": false, "nearest_atoms_Å": {"Se": [2.3, 2.41, 2.41, 2.43, 2.43]}, "guest_off_its_site_Å": 0.42, "largest_move_of_a_host_atom_Å": 0.51, "the_cell's_moment_μB": 0, "highest_filled_orbital": {"eV": -0.06, "percent_on_the_guest": 19}, "lowest_empty_orbital": {"eV": 0.86, "percent_on_the_guest": 60}}, "-1": {"nearest_atoms_Å": {"Se": [2.44, 2.57, 2.6, 2.62, 2.68]}, "guest_off_its_site_Å": 0.49, "largest_move_of_a_host_atom_Å": 0.33, "the_cell's_moment_μB": 3, "moment_on_the_guest_μB": 2.42, "highest_filled_orbital": {"eV": 0.05, "percent_on_the_guest": 30}, "lowest_empty_orbital": {"eV": 1.22, "percent_on_the_guest": 82}}, "-4": {"nearest_atoms_Å": {"Se": [2.53, 2.57, 2.57, 2.64, 2.64]}, "guest_off_its_site_Å": 0.35, "largest_move_of_a_host_atom_Å": 0.63, "the_cell's_moment_μB": 2, "moment_on_the_guest_μB": 1.86, "highest_filled_orbital": {"eV": 0.93, "percent_on_the_guest": 87}, "lowest_empty_orbital": {"eV": 1.32, "percent_on_the_guest": 10}}}}, "HSE06": {"moments_and_shares": "Hirshfeld's and Voronoi's, in our DFT code", "nearest_atoms_of_the_replaced_atom_Å": {"Se": [2.58, 2.79, 2.8, 2.97, 2.99]}, "by_charge": {"0": {"nearest_atoms_Å": {"Se": [2.48, 2.5, 2.53, 2.54, 2.55]}, "guest_off_its_site_Å": 0.48, "largest_move_of_a_host_atom_Å": 0.44, "the_cell's_moment_μB": 2, "moment_on_the_guest_μB": 2.35, "highest_filled_orbital": {"eV": -0.11, "percent_on_the_guest": 1}, "lowest_empty_orbital": {"eV": 0.19, "percent_on_the_guest": 12}}, "-1": {"nearest_atoms_Å": {"Se": [2.47, 2.6, 2.63, 2.64, 2.7]}, "guest_off_its_site_Å": 0.45, "largest_move_of_a_host_atom_Å": 0.33, "the_cell's_moment_μB": 3, "moment_on_the_guest_μB": 2.6, "highest_filled_orbital": {"eV": -0.07, "percent_on_the_guest": 2}, "lowest_empty_orbital": {"eV": 1.79, "percent_on_the_guest": 1}}}}}, "structure": {"host": {"relaxed_in": "r²SCAN+rVV10", "relaxed_by": "our DFT code", "cell": {"a": 12.011, "b": 3.989, "c": 11.609}, "sites": [["Sb", "4c", 0.0304, 0.25, 0.171], ["Sb", "4c", 0.3552, 0.25, 0.9615], ["Se", "4c", 0.0531, 0.25, 0.6286], ["Se", "4c", 0.2104, 0.25, 0.3061], ["Se", "4c", 0.3721, 0.25, 0.5542]], "starting_structure": "a measured one from the Crystallography Open Database"}, "defect_in_r²SCAN+rVV10": {"supercell_vectors_Å": [[0.0, 0.0, -11.609], [0.0, -11.966, 0.0], [-12.011, 0.0, 0.0]], "the_16_nearest_atoms_from_the_guest_by_charge_Å": {"+1, not settled": [["Se", 2.06, 0.0, -1.07], ["Se", -1.17, 1.65, -1.36], ["Se", -1.18, -1.66, -1.35], ["Se", 0.39, -1.69, 1.78], ["Se", 0.4, 1.71, 1.77], ["Sb", 2.89, -1.97, 1.02], ["Sb", 2.91, 1.99, 1.0], ["Sb", 0.82, 1.94, -3.18], ["Sb", 0.81, -1.97, -3.2], ["Sb", -0.62, 3.87, 0.22], ["Sb", -0.64, -3.88, 0.22], ["Se", -3.29, 1.98, 1.28], ["Se", -3.32, -2.06, 1.29], ["Se", 1.76, -4.01, -0.85], ["Se", 1.77, 4.01, -0.86], ["Se", -0.39, -0.02, -4.54]], "0, not settled": [["Se", 2.05, 0.0, -1.03], ["Se", -0.96, 1.64, -1.48], ["Se", -0.97, -1.66, -1.46], ["Se", 0.64, -1.68, 1.63], ["Se", 0.63, 1.71, 1.61], ["Sb", 3.14, -1.94, 0.78], ["Sb", 3.14, 1.96, 0.75], ["Se", -3.11, 1.97, 1.14], ["Sb", -0.42, 3.86, 0.08], ["Sb", -0.42, -3.87, 0.09], ["Se", -3.13, -2.05, 1.14], ["Sb", 1.03, 1.94, -3.3], ["Sb", 1.02, -1.98, -3.31], ["Se", 1.95, -4.01, -0.99], ["Se", 1.95, 4.02, -1.01], ["Se", -2.15, -0.01, 4.07]], "-1": [["Se", 2.19, -0.05, -1.07], ["Se", -1.16, 1.75, -1.49], ["Se", -1.15, -1.83, -1.45], ["Se", 0.6, 1.76, 1.84], ["Se", 0.62, -1.85, 1.84], ["Sb", 3.03, 1.91, 0.86], ["Sb", 3.04, -1.97, 0.86], ["Sb", 0.89, 1.91, -3.19], ["Sb", -0.48, 3.83, 0.15], ["Sb", 0.88, -2.04, -3.17], ["Se", -3.15, 1.9, 1.24], ["Sb", -0.46, -3.9, 0.18], ["Se", -3.17, -2.13, 1.25], ["Se", 1.89, 3.96, -0.93], ["Se", 1.9, -4.05, -0.93], ["Se", -0.24, -0.07, -4.6]], "-4": [["Se", 2.31, 0.0, -1.04], ["Se", -1.06, 1.78, -1.52], ["Se", -0.97, -1.8, -1.56], ["Se", 0.7, 1.79, 1.8], ["Se", 0.77, -1.81, 1.76], ["Se", -2.84, -2.03, 0.96], ["Sb", 3.08, 1.95, 0.72], ["Se", -2.97, 1.98, 1.16], ["Sb", 3.22, -1.9, 0.79], ["Sb", -0.3, -3.83, 0.09], ["Sb", 1.01, 1.96, -3.17], ["Sb", -0.5, 3.85, 0.12], ["Sb", 1.06, -2.02, -3.25], ["Se", 1.99, 3.99, -0.97], ["Se", -0.11, -0.03, -4.61], ["Se", -2.17, -0.16, 4.08]]}}}, "notes": {"on all the methods": ["Charges from +2 to −4 were calculated, in a supercell of 60 atoms whose images lie 11.6 Å apart. There, at one mean-value k-point, away from Γ, VASP relaxed 223 defect structures with PBEsol, and then, with r²SCAN+rVV10, the best at each charge that the defect held. A relaxation stops, often at its first step in the second functional, once it is predicted to gain under 4 meV more in the first or 8 meV in the second (16 after its first step), and that gain is counted. One that runs out of steps may have up to 50 meV left. The size correction (after Kumagai and Oba) uses a static permittivity of 13 to 109 by axis. Of the structures in PBEsol, 68 began from random distortions on the reported site, at charges of +2, +1, 0, −1, −2, −3 and −4, and 14 of these came to no usable end. Where PBEsol left other forms near the best there, the lowest few were relaxed in r²SCAN+rVV10 too. Last, ten in PBEsol began from the best structure of a nearby charge. That stage, with its finds carried to nearby charges, lowered the first supercell's own state by 0.67 eV at −4. Since the first supercell's size can decide between close structures, two more of them, at a charge of −2, were relaxed in r²SCAN+rVV10 in a larger one too. No clearly lower state came of that. Each of two sites of Sb had its own search through the charges. The numbers here are for the site Sb2, on which the defect costs least in r²SCAN+rVV10, to within 0.1 eV, in mid-gap.", "An electron that might trap itself beside it wasn't sought.", "An element's sites are numbered in the order in which the structure lists them.", "Every value leaves out spin–orbit coupling, which in r²SCAN+rVV10 narrows the host's gap by 0.09 eV (8%).", "The host was relaxed with its symmetry kept. On a coarser k-mesh that both codes took, VASP's gap with the supercell's PAW files differs from our DFT code's in HSE06 by −0.030 eV (−2.1%), and in DD-RSH-CAM by −0.054 eV (−4.0%). The conduction-band bottom is set by our DFT code's gap, so depths below it from VASP's cells would change by as much against VASP's own.", "DD-RSH-CAM's share of exact exchange comes from the electronic permittivity in r²SCAN, and wasn't made self-consistent. Fitted to the screening in the random-phase approximation on r²SCAN's bands, its inverse range is 1.19 Å⁻¹.", "The search can still miss a lower structure. In 91 settled defects of a random sample, twelve further random starting structures at each charge that they held lowered the least energy at some Fermi level by over 0.1 eV in 11, in r²SCAN's first supercell. The median of those falls was 0.4 eV (17% of the gap), and the largest 1.9 eV. Counting unstable charges too, 27 of 424 states fell by over 0.1 eV. This record's values include no such further random structures.", "To scale any error here, 0.1 eV is 7.1% of this crystal's gap in HSE06. The tests and other runs of ours that the methods' notes cite mostly used earlier builds of the programs."], "on r²SCAN+rVV10": ["Aligned by the mean electrostatic potential, HSE06's valence-band top lies 0.21 eV below r²SCAN+rVV10's, and its conduction-band bottom 0.12 eV above r²SCAN+rVV10's, whose gap is 1.09 eV with the supercell's settings. Unless it is said below, a deep level stays put while those edges move, so its depth changes by that edge's shift.", "With r²SCAN+rVV10, VASP also relaxed the states that are stable or nearly so in a larger supercell, of 120 atoms whose images lie 16.7 Å apart, and corrected them likewise. That changed their energies by −0.12 eV at +1, −0.11 eV at 0, +0.11 eV at −1, +0.07 eV at −2, +0.04 eV at −3 and +0.32 eV at −4. In that cell they and the perfect crystal were last relaxed with four k-points in place of one, which by itself changed their energies by up to 0.11 eV. The results include those changes, while the structures and the relaxation that follows a capture are the first cell's. Any other charge takes the change of the nearest one that was repeated. Counting from the valence-band top, the first cell alone gave (+1/0) at 0.12 eV; (0/−1) at 0.39 eV; (−1/−4) at 1.23 eV. A still larger cell might move (0/−1) and the formation energy by up to as much again, either way.", "The level (−1/−4) takes more than one electron at once (negative U), and there the charge −2 lies 0.02 eV higher and −3 lies 0.12 eV higher.", "At a charge of 0, it has 5 Se at 2.30 to 2.43 Å, where Sb had 5 Se at 2.60 to 2.99 Å, and lies 0.4 Å off the site. At a charge of −1, with three unpaired electrons and 89% of the atoms' spin on one Co, it has 5 Se at 2.44 to 2.68 Å, where Sb had 5 Se at 2.60 to 2.99 Å, and lies 0.5 Å off the site. At a charge of +1, with three unpaired electrons and 69% of the atoms' spin on one Co, it has 5 Se at 2.33 to 2.49 Å, where Sb had 5 Se at 2.60 to 2.99 Å, and lies 0.7 Å off the site. At a charge of −4, with two unpaired electrons and 94% of the atoms' spin on one Co, it has 5 Se at 2.53 to 2.64 Å, where Sb had 5 Se at 2.60 to 2.99 Å, and lies 0.3 Å off the site.", "At a charge of −4 the defect can capture a hole from the valence-band top, which frees 1.18 eV. The atoms then move, by 18.3 amu^½ Å in mass-weighted distance, and give 0.27 eV to phonons. Any error in HSE06's gap passes into these energies. So this capture's relaxation probably includes a step from one well to another, which one pair of parabolas doesn't describe, and no phonon energy, Huang–Rhys factor, barrier or width is given. This capture is at the level (−3/−4), 1.18 eV above the valence-band top and 0.23 eV below the conduction-band bottom. That isn't among the levels above, since the state at a charge of −3 misses being stable by 0.12 eV where it comes nearest. In that state, with one unpaired electron and 82% of the atoms' spin on one Co, it has 3 Se at 2.27 to 2.44 Å and 2 Sb at 2.63 to 2.66 Å, where Sb had 5 Se at 2.60 to 2.99 Å (of which 2 Se are now 3.81 to 3.86 Å away), and lies 1.4 Å off the site. This isn't the light of a transition within Co's own d or f shells, which wasn't calculated. In our tests of an earlier version of this method in GaN, emission peaks were 0.15 to 0.9 eV too low, or 4 to 26% of its gap. In r²SCAN+rVV10 a larger supercell with four k-points makes the relaxation energy 41% higher. Neither cell's value is known to be right. This capture's own is the first cell's, so it and the distance, Huang–Rhys factor, barrier and emission that go with it can't be trusted. The zero-phonon line doesn't depend on it.", "Where Co has a partly filled d or f shell, its levels are less sure, since r²SCAN misplaces such a shell. The spin isn't settled, since in the first supercell, with five unpaired electrons the charge of +1 lies only about 0.09 eV higher than with three; and with four unpaired electrons the charge of 0 lies only about 0.08 eV higher than with none. At a charge of +2 the search's last stage found a form 0.5 eV lower in PBEsol. It isn't counted, since it moved atoms too far out for this cell, may have distorted the crystal as a whole, or didn't settle in r²SCAN+rVV10, so such a state isn't ruled out, and the energy and levels at that charge may be off by as much. That near the conduction-band bottom, and at so high a charge, (−1/−4) may not lie in the gap at all, given the error of the correction for the cell's size.", "The levels on the other site are only for information, and are from r²SCAN+rVV10's energies in the first supercell, counted from HSE06's valence-band top. On Sb1 it costs 0.03 eV less in mid-gap, and has (+4/+3) at 0.02 eV; (+3/+2) at 0.15 eV; (+2/−1) at 0.29 eV; (−1/−3) at 1.16 eV.", "These further numbers aren't settled. A state at a charge of +2 isn't counted, since a carrier is too loosely held for this method to be trusted on its energy. If it is counted, then by r²SCAN+rVV10's own states, at +2, +1, 0, −1, −2, −3 and −4, (+2/+1) lies 0.00 eV above the valence-band top. A carrier in a wide orbital is counted from its band edge there, and moves with it from r²SCAN to HSE06. The energy of so spread a hole depends on the cell. At its one k-point, the perfect crystal's highest filled level lies 0.11 eV below the valence-band top.", "The level (+1/0) lies inside r²SCAN's own valence band, and would leave the gap if it moved with that edge to HSE06's. The level (−1/−4) lies inside r²SCAN's own conduction band, and would leave the gap if it moved with that edge to HSE06's.", "The chemical potentials rest on energies at 0 K in r²SCAN+rVV10, by our DFT code, of the elements, the host and any competing phases, each relaxed within its symmetry and searched for lower magnetic states in small cells. Those phases were picked from lists of known and predicted crystals by earlier calculations and learned potentials' estimates, so one may have been missed. Unmeasured cells that seem to be only the host with a little of the guest weren't counted.", "The potentials depend on a compound of which our lists have no measured structure. If it isn't really so stable, the defect would usually cost less.", "Only the nearest neighbours are listed, so longer bonds may be left out."], "on HSE06": ["Our DFT code then relaxed the perfect cell and 14 of the defect's structures in HSE06, on the same lattice but without dispersion forces. The perfect cell's atoms moved by up to 0.03 Å, which gained 0.14 eV, and the defect's structures were given the same moves beforehand. The valence-band top and the gap of 1.44 eV are HSE06's by our DFT code for the crystal's own cell, whose atoms were relaxed likewise, but on a k-mesh and with its symmetry kept. That widened the gap by 0.03 eV.", "At each structure's end our DFT code searched for a lower electronic state, with the net spin free. The atoms were held in that search, so it can miss a state that is lower only once they have moved. At a charge of +1 it found a state 0.11 eV lower, with a net moment of 1.0 μB, which isn't counted, since a carrier is in a band or a wide orbital there, which gains too much by exchange with itself in so small a cell.", "At a charge of −4 the defect was also relaxed from the structure and spin that it has in DD-RSH-CAM, which gave the state that counts, whose gain on relaxing is from there.", "With r²SCAN+rVV10, VASP also relaxed the states that are stable or nearly so in a larger supercell, of 120 atoms whose images lie 16.7 Å apart, and corrected them likewise. That changed their energies by −0.12 eV at +1, −0.11 eV at 0, +0.11 eV at −1, +0.07 eV at −2, +0.04 eV at −3 and +0.32 eV at −4. In that cell they and the perfect crystal were last relaxed with four k-points in place of one, which by itself changed their energies by up to 0.11 eV. HSE06 wasn't run in that cell, and its energies at those charges are given the same changes. A still larger cell might move a level by up to as much again, either way. Any other charge takes the change of the nearest one that was repeated.", "As the Fermi level rises through the gap, the defect's charge goes from 0 to −1. (0/−1) lies 0.11 eV above the valence-band top and 1.34 eV below the conduction-band bottom. No positive state was found to be stable in the gap (though the crossing (+1/0) lies only 0.31 eV inside the valence band).", "Counting from the valence-band top, the study from r²SCAN+rVV10's energies, in HSE06's gap of 1.41 eV on r²SCAN's structure, has (+1/0) at 0.13 eV; (0/−1) at 0.60 eV; (−1/−4) at 1.31 eV.", "At a charge of 0, with two unpaired electrons and 79% of the atoms' spin on one Co, it has 5 Se at 2.48 to 2.55 Å, where Sb had 5 Se at 2.57 to 2.98 Å, and lies 0.5 Å off the site. At a charge of −1, with three unpaired electrons and 87% of the atoms' spin on one Co, it has 5 Se at 2.47 to 2.70 Å, where Sb had 5 Se at 2.57 to 2.98 Å, and lies 0.5 Å off the site.", "In HSE06 some of the charge is in a band at a charge of +2, so that state is left out.", "The defect's own relaxation in HSE06 gained 0.10 eV at +1, 0.10 eV at 0, 0.04 eV at −1, 0.20 eV at −2, 0.17 eV at −3 and 0.04 eV at −4.", "Where Co has a partly filled d or f shell, its levels are less sure, since its starting structures and spins come from semilocal functionals, and a hybrid too can misplace such a shell. At a charge of +2 the search's last stage found a form 0.5 eV lower in PBEsol. It isn't counted, since it moved atoms too far out for this cell, may have distorted the crystal as a whole, or didn't settle in r²SCAN+rVV10, so such a state isn't ruled out, and the energy and levels at that charge may be off by as much.", "The levels on the other site are only for information, and are from r²SCAN+rVV10's energies in the first supercell, counted from HSE06's valence-band top. On Sb1 it costs 0.03 eV less in mid-gap, and has (+4/+3) at 0.02 eV; (+3/+2) at 0.15 eV; (+2/−1) at 0.29 eV; (−1/−3) at 1.16 eV.", "These further numbers aren't settled. Another state at a charge of 0 isn't counted, since a carrier has a wide orbital, which in so small a cell gains too much by exchange with itself. If it is counted, then by HSE06's own states, at +2, +1, 0, −1, −2, −3 and −4, (0/−1) lies 0.24 eV above the valence-band top. The energy of so spread a hole depends on the cell. At its one k-point, the perfect crystal's highest filled level lies 0.12 eV below the valence-band top, and the hole gains up to 0.08 eV by exchange with itself.", "Only the nearest neighbours are listed, so longer bonds may be left out."], "on DD-RSH-CAM": ["Our DFT code then relaxed the perfect cell and 13 of the defect's structures in DD-RSH-CAM, on the same lattice but without dispersion forces. The perfect cell's atoms moved by up to 0.03 Å, which gained 0.07 eV, and the defect's structures were given the same moves beforehand. The valence-band top and the gap of 1.37 eV are DD-RSH-CAM's by our DFT code for the crystal's own cell, whose atoms were relaxed likewise, but on a k-mesh and with its symmetry kept. That widened the gap by 0.02 eV. DD-RSH-CAM's share of exact exchange falls from 100% at short range to 7% at long range, which is the inverse of the crystal's electronic permittivity, and is half way between at 0.4 Å.", "At each structure's end our DFT code searched for a lower electronic state, with the net spin free. The atoms were held in that search, so it can miss a state that is lower only once they have moved. At a charge of 0 it found a state 1.72 eV lower, with a net moment of 2.0 μB, which isn't counted, since a carrier is in a band or a wide orbital there, which gains too much by exchange with itself in so small a cell. At a charge of −4 the state that counts is that search's, with two unpaired electrons, and lies 3.18 eV below the state with no net spin from which the search began, which is part of its gain on relaxing.", "With r²SCAN+rVV10, VASP also relaxed the states that are stable or nearly so in a larger supercell, of 120 atoms whose images lie 16.7 Å apart, and corrected them likewise. That changed their energies by −0.12 eV at +1, −0.11 eV at 0, +0.11 eV at −1, +0.07 eV at −2, +0.04 eV at −3 and +0.32 eV at −4. In that cell they and the perfect crystal were last relaxed with four k-points in place of one, which by itself changed their energies by up to 0.11 eV. DD-RSH-CAM wasn't run in that cell, and its energies at those charges are given the same changes. A still larger cell might move a level by up to as much again, either way. Any other charge takes the change of the nearest one that was repeated.", "Its levels in DD-RSH-CAM aren't settled, since not every run finished soundly.", "Counting from the valence-band top, the study from r²SCAN+rVV10's energies, in HSE06's gap of 1.4 eV, has (+1/0) at 0.13 eV; (0/−1) at 0.60 eV; (−1/−4) at 1.31 eV. That puts (+1/0) 1.28 eV, (0/−1) 0.81 eV and (−1/−4) 0.11 eV below HSE06's conduction-band bottom.", "These further numbers aren't settled. States at a charge of +2 and +1 aren't counted, since some of the charge is in a band. If they are counted, then by DD-RSH-CAM's own states, at +2, +1, 0, −1 and −4, (+2/+1) lies 0.07 eV above the valence-band top, and (+1/−1) lies 0.14 eV above the valence-band top. The energy of so spread a hole depends on the cell. At its one k-point, the perfect crystal's highest filled level lies 0.12 eV below the valence-band top, and the hole gains up to 0.11 eV by exchange with itself."]}, "run_times": ["HSE06 single point, with a search for lower states, in our DFT code (60 atoms): 868 s on 8 vCPUs (Intel Xeon).", "HSE06 relaxation, with a search for lower states, in our DFT code, 16 runs (60 atoms): 621 to 8,419 s each on 8 vCPUs (AMD EPYC, Intel Xeon).", "HSE06 band edges of the host in our DFT code, 2 runs (20 atoms): 50 to 68 s each on 16 vCPUs (Intel Xeon).", "HSE06 relaxation of the host's own cell in our DFT code (20 atoms): 90 s on 8 vCPUs (AMD EPYC).", "DD-RSH-CAM single point, with a search for lower states, in our DFT code (60 atoms): 971 s on 8 vCPUs (Intel Xeon).", "DD-RSH-CAM relaxation, with a search for lower states, in our DFT code, 13 runs (60 atoms): 1,467 to 18,446 s each on 8 vCPUs (AMD EPYC, Intel Xeon).", "DD-RSH-CAM band edges of the host in our DFT code, 2 runs (20 atoms): 86 to 98 s each on 16 vCPUs (AMD EPYC, Intel Xeon).", "DD-RSH-CAM relaxation of the host's own cell in our DFT code (20 atoms): 147 s on 8 vCPUs (AMD EPYC).", "DD-RSH-CAM relaxation, with a search for lower states, in our DFT code, which ended unfinished, 2 runs: 21,602 to 21,729 s each on 8 vCPUs (Intel Xeon).", "HSE06 single point of a reference in our DFT code, 2 runs (2 atoms): 23 to 239 s each on 8 vCPUs (AMD EPYC).", "r²SCAN+rVV10 single point, with a search for lower states, in our DFT code, 5 runs (60 atoms): 112 to 642 s each on 8 vCPUs (Intel Xeon).", "r²SCAN+rVV10 single point of a reference in our DFT code, 2 runs (2 atoms): 4 to 22 s each on 8 vCPUs (AMD EPYC)."]}